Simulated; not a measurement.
{"formula": "Na2Pa2ZrSe6", "space_group": "C2/m", "property": "Bader charges", "method": {"name": "r²SCAN+rVV10, with Bader's analysis of the density", "program": "our DFT code", "known_error": "In our tests on over 100 crystals, our DFT code's and VASP's mean charges of an element differed by 0.01 e in the median, and by about 0.3 e at most, in perchlorates, where our DFT code's match a calculation with all the electrons."}, "notes": ["A Bader charge is not an oxidation state: in a salt it's usually smaller, and in an alloy it also counts how the atoms share the space.", "Our own script averages the atoms' charges, and gives any maximum of the density on a bond between two like atoms of a non-metal or metalloid to those atoms.", "Electrons between the atoms, as in an electride, count as an atom's unless the density has a maximum there.", "The values leave out spin–orbit coupling.", "The remaining notes are on the crystal's structure and ground state.", "Few compounds of Pa have been made, so a missing competing phase is likelier than usual.", "A partly filled 5f shell has several states in r²SCAN, and a calculation can end in one that is up to 0.1 eV per atom above the lowest, with another gap and another ranking of the magnetic orders.", "r²SCAN puts the filled 5f levels of protactinium too high and the empty ones too low, which can close a gap.", "r²SCAN+rVV10 can give a metal moments that are too large, or that the real one lacks, and can choose the wrong order."], "caution": "The crystal's structure or ground state is in some doubt; see the notes after the results.", "values": {"mean_charges_e": {"Na": 0.86, "Pa": 1.96, "Zr": 1.75, "Se": -1.23}, "mean_basin_volumes_Å3": {"Na": 9.4, "Pa": 21.4, "Zr": 15.4, "Se": 35.5}}, "structure": {"cell": {"a": 6.964, "b": 11.827, "c": 7.415, "beta": 107.63}, "sites": [["Na", "4g", 0, 0.171, 0], ["Pa", "4h", 0, 0.3399, 0.5], ["Zr", "2c", 0, 0, 0.5], ["Se", "4i", 0.2381, 0, 0.2588], ["Se", "8j", 0.238, 0.1625, 0.7313]], "relaxed_in": "r²SCAN+rVV10", "starting_structure": "a calculated one from the Alexandria database"}, "ground_state": {"method": "r²SCAN+rVV10", "program": "our DFT code", "energy_above_hull_meV_per_atom": 68, "magnetic_order": "antiferromagnetic", "kind_of_order_is_decided_in_this_method": false}, "notes_on_the_results": {"notes": ["The remaining notes are on the crystal's structure and ground state.", "The ground state's moments on protactinium are the spins alone, without the orbital moments that spin–orbit coupling brings. The real moments on protactinium, and their order, may be quite different, or they may vanish.", "The magnetic order is undecided, since the lowest states are too close to rank with confidence."]}, "run_times": {"this_property": ["Our DFT code, r²SCAN+rVV10 single point with Bader charges (22 atoms, 168 k-points, spin-polarised): 2.8 min on 16 vCPUs (Intel Xeon)."]}}